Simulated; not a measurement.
{"formula": "Sm2Zr2O7", "space_group": "Fd-3m", "property": "lattice thermal conductivity", "of": {"temperature_K": 300}, "method": {"name": "the phonons' Boltzmann equation with three-phonon, four-phonon and isotope scattering, and wave-like tunnelling between branches, on forces from r²SCAN", "program": "Our DFT code, phono3py 4.13 and FourPhonon 1.3, with our own scripts for the force constants", "known_error": "In our tests near 300 K, some in PBEsol, crystals that were too anharmonic for this method or had imaginary modes came out at 0.3 to 4 times the measured value."}, "notes": ["The crystal is taken as perfectly ordered, and any mixing of its elements on one kind of site, as in a solid solution, would usually lower the conductivity, and greatly if their masses differ widely.", "Wavevectors q are in the reciprocal axes of the conventional cell.", "Our tests of these vibrations against measurement had no crystal with a partly filled 4f shell in the core.", "The remaining notes are on the crystal's structure and ground state.", "Sm is calculated as trivalent, with its 4f electrons held in the core, so their moment and levels are left out. Its PAW file is pslibrary's, regenerated with an added f projector that was set by agreement with VASP.", "Sm's empty 4f level may really lie below the conduction band, and narrow the gap.", "The gap in r²SCAN is usually too narrow, unless a real 4f level lies inside it."], "caution": "Some of these results are doubtful; see the notes after them.", "values": {"conductivity_W_per_m_K": null}, "structure": {"origin_choice": 2, "cell": {"a": 10.619}, "sites": [["Sm", "16c", 0, 0, 0], ["Zr", "16d", 0.5, 0.5, 0.5], ["O", "8a", 0.125, 0.125, 0.125], ["O", "48f", 0.4133, 0.125, 0.125]], "relaxed_in": "r²SCAN", "starting_structure": "a calculated one from the Materials Project"}, "measured": ["The measured thermal conductivity of the lattice is 2.04 W/(m K), at room temperature, by laser flash analysis, on a polycrystal (Wright et al., arXiv:1912.11734, 2019).", "Defects scatter too, so a real sample's value tends to lie below a perfect crystal's."], "ground_state": {"method": "r²SCAN", "program": "our DFT code", "energy_above_hull_meV_per_atom": 0, "magnetic_order_without_4f_moments": "none"}, "notes_on_the_results": {"notes": ["The conductivity isn't settled, since at 300 K the calculated widths of its phonons are on average 9.7% of their frequencies, and we trust this perturbation theory only up to 8%. The fitted force constants give no imaginary phonon.", "The solution itself came to 1.46 W/(m K), as a mean over directions. That and the figures below may be far off, and count as no values. In our tests, crystals that were too anharmonic mostly came out at 0.4 to 0.9 times their measured conductivities, but CuI at 4 times. The force constants were fitted to the forces in 32 randomly displaced supercells, with Born charges found by perturbation theory in our DFT code with r²SCAN.", "The heat capacity is 2.43 MJ/(m³ K). In displacements as large as classical thermal motion's, the cubic forces are 14% of the harmonic ones. The strongest bonds set that figure, which says little of a loosely held atom. Over all the modes, most of which carry little heat, the phonons' widths are on average 9.7% of their frequencies. Four-phonon collisions make 17% of the scattering of those that carry the heat.", "Half of the heat is carried by phonons below 53 cm⁻¹, and nine tenths below 275, in a spectrum that reaches 772. Half is carried by free paths of over 19 nm, in modes that hold 0.20% of the heat capacity. Half is carried by phonons that are faster than 3.3 km/s, and half by those that live longer than 3.6 ps. These medians follow whichever modes still carry the heat, so more scattering can raise them.", "By frequency, in steps of 50 cm⁻¹ from zero, the shares of the heat are 39, 29, 7, 7, 3, 6, 2 and 2%, with 4% above 400. By branch, counted from the lowest at each wavevector, the first 6 carry 18, 21, 1, 2, 1 and 22%, and the other 60 together 35%.", "These are the 8 modes with the largest shares of the heat on this mesh of 343 wavevectors, each with its number of equivalent wavevectors, its frequency, speed and lifetime, and their joint share: branch 1 at q = (1/7, 1/7, 1/7), ×8, 29 cm⁻¹, 3.3 km/s, 19 ps, 14.4%; branch 2 at q = (1/7, 1/7, 1/7), ×8, 29 cm⁻¹, 3.3 km/s, 19 ps, 14.4%; branch 6 at q = (1/7, 1/7, 1/7), ×8, 51 cm⁻¹, 6.2 km/s, 4.0 ps, 10.7%; branch 6 at q = (2/7, 0, 0), ×6, 58 cm⁻¹, 5.8 km/s, 4.9 ps, 7.9%; branch 1 at q = (2/7, 0, 0), ×6, 32 cm⁻¹, 3.2 km/s, 5.9 ps, 3.0%; branch 2 at q = (2/7, 0, 0), ×6, 32 cm⁻¹, 3.2 km/s, 5.9 ps, 3.0%; branch 6 at q = (2/7, 2/7, 0), ×12, 79 cm⁻¹, 5.0 km/s, 1.4 ps, 2.8%; branch 2 at q = (2/7, 2/7, 0), ×12, 45 cm⁻¹, 3.0 km/s, 3.5 ps, 2.5%. The modes nearest Γ also stand for the longer waves that the mesh misses, so their shares, and those of the lowest frequencies, depend on the mesh. The four-phonon rates are sampled at random, so the lifetime and share of a mode that is scattered mostly that way can be far off.", "It would be 14% higher without four-phonon scattering, the same with one isotope of each element, and the same by relaxation times. Tunnelling between modes gives 43% of it, or 0.63 W/(m K), which is left out of the shares of the heat above. Our own correction for the longest sound waves, which phono3py's mesh samples poorly, gives 12% of the conductivity. In grains of 100 nm, whose walls scatter every phonon, it is 1.29 W/(m K), or 88% as much. That includes 0.63 W/(m K) of tunnelling, which was calculated again with the walls' scattering added to the modes' widths. Of the heat in those grains, tunnelling aside, half is carried below 62 cm⁻¹ and nine tenths below 315, and the lowest three branches carry 31%. Tunnelling isn't calculated again for the mean values without four-phonon scattering and with one isotope of each element, but is held at 0.63 W/(m K).", "By the fitted force constants, the lowest optical mode at Γ is 42 cm⁻¹, with 99% of its kinetic energy on Sm; and the lowest mode of the waves that double the cell, at L, is 44 cm⁻¹, moving the atoms mostly across the wavevector, with 100% of its kinetic energy on Sm. A mode can be low because its atoms are heavy, so these shares needn't show which atom is held most loosely.", "At 300 K its phonons are strongly damped. Heat then also shifts their frequencies, which is left out, and can change the value by a third or more. The 4f levels of Sm, which scatter phonons and hold heat in a real crystal, are left out.", "A separate calculation of its harmonic spectrum, by frozen waves, found no imaginary mode at its own wavevectors.", "The remaining notes are on the crystal's structure and ground state.", "Learned potentials relaxed some other structures of this formula and put them higher, and DFT didn't calculate them, so one may still be lower."]}, "run_times": {"this_property": ["Drawing of randomly displaced supercells: 1 s on 4 vCPUs (Intel Xeon).", "Our DFT code, r²SCAN single point, 24 runs: from 9 s (110 atoms, 2 k-points) to 44 s (110 atoms, 2×2×2 k-mesh) on 16 vCPUs (AMD EPYC), summing to 6.4 min.", "Our DFT code, r²SCAN single point, 12 runs: from 17 s (88 atoms, 2 k-points) to 28 s (66 atoms, 4 k-points) on 4 vCPUs (AMD EPYC), summing to 4.5 min.", "Our DFT code, r²SCAN DFPT permittivity and Born charges with their ground state (22 atoms, 3×3×3 k-mesh, 4×4×4 k-mesh for the field's response in a reduced basis): 1.9 min on 16 vCPUs (AMD EPYC).", "phono3py and FourPhonon, phonon Boltzmann transport with three-phonon scattering and randomly sampled four-phonon processes, after a fit of force constants to given forces (22 atoms, 343 three-phonon q-points): 64 s on 16 vCPUs (AMD EPYC).", "Together these used 2.8 vCPU-hours."]}}